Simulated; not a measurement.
{"formula": "Ba2Sr3Al9", "space_group": "R-3m", "property": "plasma frequency and Fermi velocity", "method": {"name": "r²SCAN", "program": "The DFT code and BoltzTraP2 26.3.1", "known_error": "In our tests on 28 metals, its plasma frequencies missed the measured ones by 13% in the median and were mostly too high, most of all in the magnets Fe and FeSn, at 1.7 and 2.6 times the measured."}, "notes": ["BoltzTraP2 interpolated the bands from 512 irreducible k-points. The sums over the Fermi surface are at 300 K, without spin–orbit coupling. The plasma frequency is Drude's, unscreened. All electrons are taken to have one mean free path λ, which isn't calculated. Correlations that make electrons heavier are left out."], "structure": {"cell": {"a": 5.934, "c": 36.366}, "sites": [["Ba", "6c", 0, 0, 0.2834], ["Sr", "3a", 0, 0, 0], ["Sr", "6c", 0, 0, 0.1835], ["Al", "3b", 0, 0, 0.5], ["Al", "6c", 0, 0, 0.3796], ["Al", "18h", 0.1628, 0.8372, 0.1031]], "relaxed_in": "r²SCAN", "starting_structure": "a calculated one, made by putting other elements into a structure from the Materials Project or the Crystallography Open Database and relaxing it with the learned potential PET-OMat"}, "values": {"plasma_frequency_eV": 2.93, "rms_fermi_velocity_1e5_m_per_s": 4.05, "resistivity_times_mean_free_path_1e-16_ohm_m2": 25.2, "lowest_plasma_frequency_eV": 1.58, "highest_plasma_frequency_eV": 3.4, "resistivity_times_mean_free_path_along_best_axis_1e-16_ohm_m2": 19.2, "resistivity_times_mean_free_path_along_worst_axis_1e-16_ohm_m2": 67.8}, "ground_state": {"method": "r²SCAN", "program": "dft", "energy_above_hull_meV_per_atom": 19, "magnetic_order": "none"}, "notes_on_the_results": {"notes": ["The plasma frequency is 3.40 eV in the ab plane and 1.58 along c, with a root mean square of 2.93. On their own k-mesh, these sums have 0.53 states per eV and atom at the Fermi level.", "The resistivity times λ is 19.2 × 10⁻¹⁶ Ω m² in the ab plane and 67.8 along c, with a harmonic mean of 25.2."]}, "run_times": {"this_property": ["r²SCAN single point with band energies, 7 runs (14 atoms, 196 k-points): from 7 s (bands at 35 k-points) to 28 s (bands at 320 k-points) on 16 vCPUs (AMD EPYC), summing to 2.0 min.", "BoltzTraP2, band interpolation and Boltzmann transport, 4 runs (14 atoms, 6 bands): from 3 s (35 irreducible k-points) to 4 s (512 irreducible k-points) on 4 vCPUs (AMD EPYC), summing to 14 s.", "Together these used 33 vCPU-minutes."]}}